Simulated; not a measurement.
{"property": "capture of carriers at a defect's level", "host": "4H-SiC", "formula": "SiC", "space_group": "P6_3mc", "defect": "Ag on a site of Si", "symbol": "Ag_Si", "level": "(0/-1)", "lies_on": "the hexagonal site of Si", "series": ["Capture at the levels of Ag_Si in 4H-SiC", "Capture at the (0/-1) level of Ag_Si in 4H-SiC, alone and with a neighbouring defect", "Capture at the (0/-1) level of defects on a site of Si in 4H-SiC", "Capture at the (0/-1) level of Ag on a group-IV site, in several hosts"], "method": "Every value is calculated by DFT, and not measured, in our plane-wave PAW DFT code. Each is under its method's name: the screened hybrid HSE06; DD-r²SCAN, which is r²SCAN with a share of 1/ε∞ = 0.151 of unscreened exact exchange; the middle-range hybrid HISS; or plain r²SCAN, whose gap is too narrow. The cell has 160 sites, on r²SCAN's lattice, with a shifted 2×2×2 k-mesh and smooth cutoffs centred on 390 eV (HSE06 and HISS) and 420 eV (DD-r²SCAN and r²SCAN). Each charge's start came from a search of many sites, shapes and spins in r²SCAN and HSE06. HSE06 relaxed those starts. To find two states that a downhill path joins, one charge's structure is then given the other charge and relaxed. Each method relaxed both states at those spins, and followed each along the line through the minima, with closed shells kept unpolarised. Lower electronic states were searched for at both minima's structures, and not at the other points. The points take a looser SCF tolerance than the default, which moved a test's energy by under 0.2 meV. Where the carrier leaves its orbital on the defect, the difference of the two curves is extended as a straight line. Levels have Kumagai and Oba's correction (Phys. Rev. B 89, 195205), and count from that method's own band edges. The ions beyond the cell are added, as a second vibration that a point charge displaces, to the relaxation energies, Huang–Rhys factors, light, barriers and cross-sections. Cross-sections follow Alkauskas, Yan and Van de Walle (Phys. Rev. B 90, 075202), on each method's anharmonic curves. All take HSE06's electron–phonon coupling with the bands within 26 meV of the edge, uncorrected for the cell's charge, and a point charge's Sommerfeld factor at HSE06's harmonic mean mass. That analysis is by our own code. There is no spin–orbit coupling, dispersion term, vibrational entropy or narrowing of the gap by vibrations.", "lab_check": {"result": "This kind missed most of the marks that were set before it was compared with measurements. Only its levels passed. The figures are HSE06's, mostly for Si, Ge and GaN, and no gate oxide or silicon nitride was checked.", "levels": "Passed in HSE06 and DD-r²SCAN, and missed in the other two. 55 of 57 were found, and missed by 0.13 eV on average (10% of the gap), and by up to 0.67. DD-r²SCAN's missed by 0.13, HISS's by 0.18 and r²SCAN's by 0.28. Differences within a host missed by 0.14 eV, which is 90% of their mean size, though those over 0.2 eV had the right sign in 93% of pairs. The only three in oxides (Ga₂O₃ and ZnO) were all about 0.4 eV too shallow (34 to 71% of their depth). HSE06's gaps of GaN and AlN are 8% too narrow, and the other hybrids' 5 to 16% too wide. Oxides' gaps may be further off.", "relaxation_energies": "Missed. 20 were too large by 0.17 eV on average (53% of the measured mean), as an offset and not a factor, and the other hybrids' were larger still. In GaN about 0.07 eV of that comes from how the measured ones are defined. Changes within a host were good to 28%, and those over 0.1 eV had the right sign in 96% of pairs. Ten phonon energies were 37% too low, largely as they leave out the ions beyond the cell.", "light": "Missed. All 16 energies were too low, by 0.45 eV on average (17%; DD-r²SCAN's missed by 12% and HISS's by 11%) and by up to 1.3 in ZnO, though changes over 0.2 eV within a host all had the right sign. Ten widths in GaN were within 11% on average, but their order was unreliable.", "cross_sections": "Missed badly. 30 of 44 got a value. The 16 that release under three times their relaxation energy were off by a median factor of 10, and by up to 10⁵. The other 14 were off by a median factor of about 6,000, and by up to 10¹⁰ or more, nearly all too low, as were all 7 at attractive centres.", "barriers": "Missed. The cross-sections' own had a value for only 11, which missed by 0.02 eV on average, or as much as their size. Of the 16 classical barriers on the curves, 8 were under 0.1 eV, and the rest were 0.12 to 2.3 eV. So a high barrier or a small cross-section here doesn't show that the real capture is slow."}, "known_error": "A random sample, of 69 levels of 25 defects, was repeated in HSE06 in a cell about twice as large, at one k-point. In gaps over 2 eV the levels moved by 0.3% of the gap on average, the relaxation energies by 1.5% of their mean and the barriers by 5% of theirs. In narrower gaps those were 1.3%, 7% and 27%, the last mostly in a few cases. Cross-sections typically moved under twofold, but at worst by over 10⁵ (in Ge). By the later, fuller set of those repeats, about one in nine distances between the minima, and one in seven Huang–Rhys factors, moved by 10% or more. Searching 26 crossings in all coordinates changed their barriers by about 20% of their mean, and lowered 5 by over 0.1 eV. In a small cell, VASP's HSE06 repeated 172 sums of the two relaxation energies to 0.3% of their mean in the wider gaps, and to 0.5% in the narrower. In one more it ended in another electronic state, and was 55% higher. A barrier that rests on an extended curve is rough. Searching 47 defects again, with three times the random moves, found a state that was over 0.1 eV lower at 5 of their 154 stable charges (3%), all in oxides.", "definitions": "Q is the mass-weighted distance along the straight line from the higher charge's minimum (x = 0) to the lower's (x = 1). A charge's relaxation energy is its energy at the other's structure above its own minimum. Its phonon energy is from the cell's curvature along Q about that minimum, and its Huang–Rhys factor counts the phonons in its relaxation. A barrier on the curves is the least classical energy at which the two states meet, with the carrier at its band's edge. Tunnelling or a crossing off the line can make a real activation energy far lower, and a repulsive centre's field adds to it. Marcus's is (released − λ)²/4λ, for the mean relaxation energy λ, where the two are within twofold. A capture is inverted if it releases more than the final charge's relaxation energy. Light's energies are vertical ones, between the level and that band's edge. They're given where they lie in the gap and both charges keep the carrier on the defect, and don't show that it glows. A width is at half height, for a Gaussian. It takes one vibration along the line for all those in the cell, and so is narrower than they would give wherever soft and stiff ones both take part. A cross-section is for direct capture by many phonons alone, into one final structure, and is the coefficient over √(3kT/m), with the density-of-states mass. It leaves out capture through excited or hydrogen-like states, other vibrations, Auger capture and light, so a real one can be far larger. The carrier is taken to be in its band, though many oxides trap holes by themselves. A host's atom between the sites, with an empty site beside it, has sometimes just swung aside by about 1 Å, with its bonds whole. A small v is a vacancy.", "notes_with_values_in_HSE06_unless_they_name_another_method": ["Some of these results are doubtful; see the notes after them."], "band_gap_eV": {"HSE06": 3.14, "DD-r²SCAN": 3.5, "HISS": 3.68, "r²SCAN": 2.61}, "level_above_valence_band_eV": {"HSE06": 1.47, "DD-r²SCAN": 1.66, "HISS": 1.79, "r²SCAN": 1.17}, "distance_between_the_minima_u½Å": {"HSE06": 0.78, "DD-r²SCAN": 0.76, "HISS": 0.81, "r²SCAN": 0.69}, "longest_move_of_an_atom_Å": {"HSE06": 0.04, "DD-r²SCAN": 0.04, "HISS": 0.05, "r²SCAN": 0.04}, "part_of_each_relaxation_energy_from_ions_beyond_the_cell_eV": 0.09, "states": [{"charge": 0, "net_spin_μB": 3, "structure_in_HSE06": "One Ag lies on a 4-fold site of Si, with 4 C at 2.14 Å.", "relaxation_energy_eV": {"HSE06": 0.26, "DD-r²SCAN": 0.27, "HISS": 0.29, "r²SCAN": 0.24}, "phonon_energy_meV": {"HSE06": 48, "DD-r²SCAN": 51, "HISS": 50, "r²SCAN": 51}, "Huang_Rhys_factor": {"HSE06": 4.3, "DD-r²SCAN": 4.3, "HISS": 4.8, "r²SCAN": 3.7}}, {"charge": -1, "net_spin_μB": 2, "structure_in_HSE06": "One Ag lies on a 4-fold site of Si, with 4 C at 2.13 to 2.15 Å.", "relaxation_energy_eV": {"HSE06": 0.27, "DD-r²SCAN": 0.27, "HISS": 0.29, "r²SCAN": 0.25}, "phonon_energy_meV": {"HSE06": 50, "DD-r²SCAN": 53, "HISS": 52, "r²SCAN": 53}, "Huang_Rhys_factor": {"HSE06": 4.3, "DD-r²SCAN": 4.2, "HISS": 4.7, "r²SCAN": 3.7}}], "electron_capture": {"reaction": "Ag_Si(0) + e⁻ → Ag_Si(-1)", "centre": "neutral", "energy_released_eV": {"HSE06": 1.67, "DD-r²SCAN": 1.84, "HISS": 1.89, "r²SCAN": 1.43}, "barrier_rests_on_an_extended_curve_in": "HSE06, DD-r²SCAN, HISS and r²SCAN", "Marcus's_barrier_eV": {"HSE06": 1.85, "DD-r²SCAN": 2.28, "HISS": 2.19, "r²SCAN": 1.45}, "emitted_light_eV": {"HSE06": 1.4, "DD-r²SCAN": 1.57, "HISS": 1.6, "r²SCAN": 1.19}, "its_width_at_0_K_eV": {"HSE06": 0.33, "DD-r²SCAN": 0.34, "HISS": 0.34, "r²SCAN": 0.32}, "absorbed_light_that_frees_the_carrier_eV": {"HSE06": 1.93, "DD-r²SCAN": 2.11, "HISS": 2.18, "r²SCAN": 1.68}, "doubts_on_the_cross_section": "In HSE06 the capture releases over three times its relaxation energy, where one vibration gives far too little, and other routes usually take over.", "direct_multiphonon_cross_section_at_300_K_cm²": {"HSE06": 1.2e-23, "DD-r²SCAN": "under 1e-24", "HISS": "under 1e-24", "r²SCAN": 5.2e-22}, "in_HSE06": {"coupling_eV_per_u½Å": 0.029, "coupling_taken_at": "Ag_Si(-1)", "Sommerfeld_factor_at_300_K": 1.0, "coefficient_at_300_K_cm³_per_s": 2.3e-16, "cross_section_cm²": {"150 K": 6.7e-24, "450 K": 3.7e-23}, "its_activation_energy_near_300_K_eV": 0.05}}, "hole_capture": {"reaction": "Ag_Si(-1) + h⁺ → Ag_Si(0)", "centre": "attractive", "energy_released_eV": {"HSE06": 1.47, "DD-r²SCAN": 1.66, "HISS": 1.79, "r²SCAN": 1.17}, "Marcus's_barrier_eV": {"HSE06": 1.38, "DD-r²SCAN": 1.78, "HISS": 1.93, "r²SCAN": 0.88}, "emitted_light_eV": {"HSE06": 1.21, "DD-r²SCAN": 1.39, "HISS": 1.5, "r²SCAN": 0.93}, "its_width_at_0_K_eV": {"HSE06": 0.33, "DD-r²SCAN": 0.33, "HISS": 0.34, "r²SCAN": 0.32}, "absorbed_light_that_frees_the_carrier_eV": {"HSE06": 1.74, "DD-r²SCAN": 1.93, "HISS": 2.08, "r²SCAN": 1.42}, "doubts_on_the_cross_section": "In HSE06 the capture releases over three times its relaxation energy, where one vibration gives far too little, and other routes usually take over. The coupling along the line is very weak, as it is where symmetry forbids it, so other vibrations, or a band just past the edge, may carry the capture. An attractive centre often captures much faster through its hydrogen-like states.", "direct_multiphonon_cross_section_at_300_K_cm²": {"HSE06": 5.3e-23, "DD-r²SCAN": 1.7e-24, "HISS": "under 1e-24", "r²SCAN": 6.4e-21}, "in_HSE06": {"coupling_eV_per_u½Å": 0.0021, "coupling_taken_at": "Ag_Si(0)", "Sommerfeld_factor_at_300_K": 13.0, "coefficient_at_300_K_cm³_per_s": 4.8e-16, "cross_section_cm²": {"150 K": 5.4e-23, "450 K": 9.7e-23}, "its_activation_energy_near_300_K_eV": 0.02}}, "agreement_between_methods": {"the_level_lies": {"in the gap's lower half": "HSE06, DD-r²SCAN, HISS and r²SCAN"}, "the_lower_barrier_on_the_curves_is": {"the hole's": "HSE06 and r²SCAN", "neither, within 0.05 eV or both too high": "DD-r²SCAN", "the electron's": "HISS"}, "the_electron's_capture_is": {"inverted": "HSE06, DD-r²SCAN, HISS and r²SCAN"}, "the_hole's_capture_is": {"inverted": "HSE06, DD-r²SCAN, HISS and r²SCAN"}, "range_of_λ_among_the_hybrids_as_percent_of_its_mean": 10}, "atoms_in_HSE06": {"orbital_that_takes_the_carrier": "By Löwdin's projections at x = 0.5 and one k-point, which can make like atoms differ, it has 41% on C4 (mostly p), 14% on Ag1 (mostly d), 6% on C2 (mostly p) and 6% on C1 (mostly p), and 5% on the half of the atoms that is furthest from the defect.", "bonds_and_near_distances_that_change_most_Å_from_0_to_-1": ["C4–Si4 1.848 → 1.805", "Si6–C4 1.848 → 1.806", "C4–Si5 1.848 → 1.807", "C2–Si3 1.851 → 1.824", "Si2–C1 1.851 → 1.826", "C3–Si1 1.851 → 1.828"], "columns": "atom | place at x = 0, in Å from the defect's middle | move to x = 1, in Å | moments at x = 0 and 1, in μB | Bader charges likewise", "nearest_atoms": ["Ag1 | 0.00 0.00 0.00 | 0.00 0.00 0.04 | 0.55 0.40 | 0.40 0.35", "C1 | 0.00 -2.01 -0.71 | 0.00 0.02 -0.02 | 0.34 0.29 | -2.33 -2.39", "C2 | -1.75 1.00 -0.71 | 0.02 -0.01 -0.03 | 0.34 0.28 | -2.33 -2.40", "C4 | 0.00 0.00 2.14 | 0.00 0.00 0.03 | 0.34 0.02 | -2.33 -2.65", "Si1 | 1.55 0.90 -2.55 | -0.01 0.00 0.00 | 0.04 0.02 | 2.88 2.88", "Si2 | 0.00 -1.79 -2.55 | 0.00 0.00 0.00 | 0.04 0.02 | 2.88 2.88", "Si3 | -1.56 0.89 -2.55 | 0.00 0.00 0.00 | 0.04 0.02 | 2.88 2.88", "Si4 | 1.56 0.90 2.55 | -0.03 -0.02 0.01 | 0.04 0.01 | 2.87 2.88", "Si5 | -1.56 0.90 2.55 | 0.04 -0.02 0.01 | 0.04 0.01 | 2.87 2.88", "Si6 | 0.00 -1.80 2.55 | 0.00 0.04 0.01 | 0.04 0.01 | 2.87 2.88"]}, "curves_in_HSE06": {"columns": "x | Q in u½Å | the cell's energy in eV above its own minimum, of Ag_Si(0) | of Ag_Si(-1). Brackets mark a point that the curve leaves out, as one charge's electrons are changing their state there or before it, and a dash one that wasn't obtained.", "points": ["-4.09 | -3.18 | 2.588 | –", "-2.96 | -2.30 | 1.390 | –", "-1.91 | -1.48 | 0.591 | –", "-0.90 | -0.70 | 0.136 | (0.478)", "0.00 | 0.00 | 0.000 | 0.179", "0.25 | 0.19 | 0.011 | 0.101", "0.50 | 0.39 | 0.043 | 0.045", "0.75 | 0.58 | 0.097 | 0.011", "1.00 | 0.78 | 0.174 | 0.000", "1.88 | 1.46 | 0.624 | 0.145", "2.77 | 2.15 | 1.388 | 0.611", "3.66 | 2.84 | 2.456 | 1.411", "4.56 | 3.55 | (3.877) | 2.613"]}, "host_crystal": {"primitive_cell_Å": ["3.0779 0.0000 0.0000", "-1.5390 2.6655 0.0000", "0.0000 0.0000 10.0772"], "supercell_matrix": [[0, 4, 0], [2, -1, -1], [-5, -2, 0]], "nearest_image_Å": 12.3, "means_over_directions_in_r²SCAN": {"optical_permittivity": 6.64, "static_permittivity": 10.0, "mean_longitudinal_optical_phonon_meV": 121}, "masses_of_one_band_and_valley_in_HSE06": {"electron": {"density_of_states": 0.35, "harmonic_mean": 0.34}, "hole": {"density_of_states": 1.6, "harmonic_mean": 0.68}}}, "notes_on_the_results": {"notes_with_values_in_HSE06_unless_they_name_another_method": ["In the search for starts Ag_Si(-1) had another spin within 0.1 eV, so its spin is undecided."]}, "run_times": ["HSE06 relaxation and search for lower electronic states in our DFT code, 3 runs (160 atoms): 24 to 33 s each on one H200.", "HSE06 in our DFT code: both charges' relaxations, the points of both curves, and the searches for lower electronic states (160 atoms): 219 s on one H200.", "HSE06 relaxation of the perfect supercell, and band edges in the primitive cell, in our DFT code (160 atoms): 12 s on one H200.", "HSE06 electron–phonon couplings with the band edges in our DFT code (160 atoms): 115 s on one H200.", "DD-r²SCAN in our DFT code: both charges' relaxations, the points of both curves, and the searches for lower electronic states (160 atoms): 270 s on one H200.", "DD-r²SCAN relaxation of the perfect supercell, and band edges in the primitive cell, in our DFT code (160 atoms): 17 s on one H200.", "HISS in our DFT code: both charges' relaxations, the points of both curves, and the searches for lower electronic states (160 atoms): 258 s on one H100.", "HISS relaxation of the perfect supercell, and band edges in the primitive cell, in our DFT code (160 atoms): 33 s on one H200.", "r²SCAN in our DFT code: both charges' relaxations, the points of both curves, and the searches for lower electronic states (160 atoms): 973 s on 32 vCPUs (AMD EPYC).", "r²SCAN relaxation of the perfect supercell, and band edges in the primitive cell, in our DFT code (160 atoms): 19 s on 32 vCPUs (AMD EPYC)."]}